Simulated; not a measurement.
{"formula": "V6Cr5Ni", "space_group": "Immm", "property": "plasma frequency and Fermi velocity", "method": {"name": "r²SCAN", "program": "The DFT code and BoltzTraP2 26.3.1", "known_error": "In our tests on 28 metals, its plasma frequencies missed the measured ones by 13% in the median and were mostly too high, most of all in the magnets Fe and FeSn, at 1.7 and 2.6 times the measured."}, "notes": ["BoltzTraP2 interpolated the bands from 578 irreducible k-points. The sums over the Fermi surface are at 300 K, without spin–orbit coupling. The plasma frequency is Drude's, unscreened. All electrons are taken to have one mean free path λ, which isn't calculated. Correlations that make electrons heavier are left out.", "These are the figures of the magnetic order that is given, and can change much with that order.", "The remaining notes are on the crystal's structure and ground state.", "r²SCAN puts the magnetic metals Cr, Fe and Co too low in energy beside many of their compounds, so one that has been made can seem unstable, most of all where that element is among its competing phases.", "r²SCAN can give a metal moments that are too large, or that the real one lacks, and can choose the wrong order."], "structure": {"cell": {"a": 4.149, "b": 5.87, "c": 12.398}, "sites": [["V", "4g", 0, 0.2462, 0], ["V", "8l", 0, 0.2514, 0.3328], ["Cr", "2b", 0, 0.5, 0.5], ["Cr", "4i", 0, 0, 0.1669], ["Cr", "4j", 0.5, 0, 0.3359], ["Ni", "2c", 0.5, 0.5, 0]], "relaxed_in": "r²SCAN", "starting_structure": "a calculated one from the Alexandria database"}, "values": {"plasma_frequency_eV": 4.17, "rms_fermi_velocity_1e5_m_per_s": 3.33, "resistivity_times_mean_free_path_1e-16_ohm_m2": 11.2, "lowest_plasma_frequency_eV": 3.68, "highest_plasma_frequency_eV": 4.71, "resistivity_times_mean_free_path_along_best_axis_1e-16_ohm_m2": 8.91, "resistivity_times_mean_free_path_along_worst_axis_1e-16_ohm_m2": 13.3, "spin_polarisation_of_current_percent": -6}, "ground_state": {"method": "r²SCAN", "program": "dft", "energy_above_hull_meV_per_atom": 37, "magnetic_order": "ferrimagnetic"}, "notes_on_the_results": {"notes": ["The plasma frequency is 4.71 eV along b, 4.06 along a and 3.68 along c, with a root mean square of 4.17.", "The resistivity times λ is 8.91 × 10⁻¹⁶ Ω m² along b, 12.4 along a and 13.3 along c, with a harmonic mean of 11.2.", "The mean plasma frequency is 2.86 eV for the majority spin and 3.03 eV for the minority spin, which add in squares. In these sums the two spins have 0.11 and 0.65 states per eV and atom, with root-mean-square velocities of 6.09 and 2.62 × 10⁵ m/s. With one relaxation time, the current's spin polarisation is 6%, in favour of the minority spin."]}, "run_times": {"this_property": ["r²SCAN single point with band energies, 6 runs (12 atoms, 576 k-points, spin-polarised): from 23 s (bands at 93 k-points) to 52 s (bands at 320 k-points) on 16 vCPUs (AMD EPYC), summing to 3.5 min.", "BoltzTraP2, band interpolation and Boltzmann transport, 3 runs (12 atoms): from 6 s (20 bands, 93 irreducible k-points) to 8 s (21 bands, 578 irreducible k-points) on 4 vCPUs (Intel Xeon), summing to 22 s.", "Together these used 57 vCPU-minutes."]}}